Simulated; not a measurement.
{"fragment": "Mo(N(CH3)2)3", "formula": "MoC6H18N3", "face": "tetragonal MoSi₂(110)", "about": "Part of a network of reactions for the thermal atomic layer deposition of MoSi2 on itself. The slab was cut from the crystal at rev-vdW-DF2's lattice (a = 3.215, c = 7.867 Å), and is 6.8 Å thick, with its lowest 50% of atoms held and Mo and Si outermost. In rev-vdW-DF2 its surface energy is 8% above that of the lowest face that was tried, (112), at chemical potentials midway between those of the film's equilibria with its two neighbouring solids. In rev-vdW-DF2's tests of this slab with Cl, CO and an adatom, a finer k-mesh than the energies' moved an energy of adsorption by up to 0.005 eV (0.2%), a wider cell (where the site was the same) by 0.007 eV (0.3%), and more held layers by 0.04 eV (2.1%), where the percentages are of those energies' mean size. The film is taken to be this form of the crystal, though it may grow in another, or be amorphous.", "method": "Plane-wave PAW DFT. rev-vdW-DF2 made the structures and vibrations, from starts that learned potentials proposed, and r²SCAN+rVV10, optB88-vdW and RPBE are single points on those structures. optB88-vdW is close kin to rev-vdW-DF2, so their agreement shows little, and RPBE has no dispersion, so it binds large fragments too weakly. A star marks what is adsorbed. Each fragment is alone in its cell on a clean face, where a film that grows is crowded and rough. Energies are electronic, with no zero-point energy unless they say so. The slab is Mo36Si72, with its lowest 54 atoms held, in a cell of 1.61 nm² by 25 Å, with a dipole correction. Its k-mesh is 2×2 shifted for structures and 3×3 shifted for energies, which are extrapolated from a Gaussian smearing of 0.2 eV. Each energy had a search for lower electronic states. rev-vdW-DF2's also tested for a magnet, and the other methods have spin only where it found one. Free molecules and solids were relaxed in rev-vdW-DF2 too, in cells and meshes of their own, and each method has one cutoff for them and the slab. Atoms count as bonded within 1.22 times the sum of their covalent radii plus 0.1 Å, and hollows of different stacking aren't told apart. Wavenumbers are with the slab held still, so by the reduced mass the stretch of a bond to one of its atoms is too low, by up to about half where that atom is much the lighter.", "search": "The learned potential PET-MAD relaxed 112 starts, which were made by docking it at random sites. It then tried 96 changes to the lowest. Another learned potential relaxed 144 more starts. DFT relaxed 4 of the proposed structures.", "known_errors": ["Against 9 binding energies of H, O and small molecules on Ru, Rh and Ir, derived from measurements, the mean absolute error was 0.33 eV (29% of the mean size) in rev-vdW-DF2, 0.49 (43%) in r²SCAN+rVV10, 0.33 (29%) in optB88-vdW and 0.29 (25%) in RPBE. In rev-vdW-DF2, all of them were too strong. RPBE's error is mostly that of NH₃ and two alkanes, which it binds too weakly or not at all. In rev-vdW-DF2, 7 differences between them of over 0.2 eV (0.61 on average) were 25% off, and 100% had the right sign. So rev-vdW-DF2 missed our pass mark (0.2 eV and 25%, with differences under 50% off and 85% right in sign). Trends between faces are barely tested. No measured case had a halogen, a precursor or a large ligand, or was on Mo or a compound.", "In all 26 whole reactions that were checked against tabulated enthalpies (of metal halides, carbonyls and RuO₄), all four methods put the way from the gaseous precursor to the film too far uphill, by a mean 1.6 to 1.9 eV a molecule (47% to 57% of the mean size). Their spread doesn't show this error, and how it's shared among the steps is unknown.", "A random 75 early fragments were searched again, about three times as hard and from another seed. In rev-vdW-DF2 that found a state over 0.1 eV lower (3% of a mean formation energy) in 6 of them, by at most 0.8 eV. The larger ones among them had had about 50 to 65 starts on PET-MAD, where later ones have 112."], "formation_energy_eV": {"reaction": "Mo(solid) + 6 CH4(g) + 3 NH3(g) → Mo(N(CH3)2)3* + 7.5 H2(g)", "rev-vdW-DF2": 3.41, "r²SCAN+rVV10": 4.1, "optB88-vdW": 3.12, "RPBE": 6.95, "range": "3.83 eV, 87% of their mean size (0.98 eV without RPBE)", "signs": "agree"}, "in_rev-vdW-DF2": {"bonded": "Mo to 2 Mo and 2 Si; N to 1 Mo (×2)", "bonds_to_the_slab_Å": {"Mo1–Si(s)": [2.29, 2.67], "Mo1–Mo(s)": [2.97, 3.01], "N15–Mo(s)": [2.24], "N24–Mo(s)": [2.26]}, "own_bonds_Å": {"Mo1–N6": 1.98, "C2–N6": 1.45, "N6–C7": 1.46, "Mo1–N15": 2.15, "C11–N15": 1.47, "N15–C16": 1.48, "Mo1–N24": 2.16, "C20–N24": 1.48, "N24–C25": 1.47}, "bader_charge_e": -0.42, "bader_charges_e": {"Mo1": 0.94, "C2": 0.34, "N6": -1.04, "C7": 0.33, "C11": 0.3, "N15": -1.07, "C16": 0.3, "C20": 0.3, "N24": -1.07, "C25": 0.3}, "work_function_eV": {"clean": 4.45, "with_it": 3.64}, "d_band_centre_of_the_bonded_atoms_when_clean_eV": -0.11, "largest_move_of_a_slab_atom_Å": 0.23, "wavenumbers_cm-1": "62 65 83 92 95 97 110 151 181 182 193 209 219 240 243 268 275 281 292 297 300 313 324 335 357 464 476 504 506 526 899 903 930 993 994 1012 1040 1061 1062 1091 1095 1099 1116 1117 1121 1182 1183 1204 1361 1372 1373 1374 1389 1396 1400 1412 1413 1418 1422 1423 1424 1434 1436 1439 1441 1451 2841 2865 2867 2871 2887 2888 2896 2900 2902 2908 2915 2936 2937 2982 2983 2996 3018 3023", "poses_and_their_eV_above_it_on_the_structures_mesh": [["Mo to 2 Mo and 2 Si; N to 1 Mo (×2)", 0.0], ["Mo to 2 Mo and 2 Si; N to 1 Mo (×2)", 0.02], ["Mo to 3 Mo and 4 Si; N to 1 Mo (×3)", 0.36]], "structure_Å": "Mo1 0.00 0.00 1.92; C2 2.38 1.32 3.42; H3 3.18 0.76 3.95; H4 2.29 2.32 3.89; H5 2.73 1.47 2.37; N6 1.12 0.61 3.45; C7 0.71 0.37 4.82; H8 -0.26 -0.15 4.86; H9 0.60 1.32 5.38; H10 1.45 -0.24 5.37; C11 -0.77 -2.74 2.95; H12 -0.64 -3.84 2.95; H13 -0.82 -2.40 4.00; H14 -1.72 -2.50 2.46; N15 0.36 -2.09 2.25; C16 1.58 -2.43 3.02; H17 1.78 -3.51 2.92; H18 2.45 -1.88 2.65; H19 1.44 -2.21 4.10; C20 -1.17 2.62 3.05; H21 -0.23 3.04 2.67; H22 -1.06 2.37 4.12; H23 -1.95 3.40 2.96; N24 -1.58 1.43 2.27; C25 -2.75 0.87 2.97; H26 -2.50 0.67 4.03; H27 -3.59 1.59 2.96; H28 -3.08 -0.07 2.50; Si(s) -1.72 -0.95 0.12; Si(s) 0.76 0.56 -0.16; Mo(s) -1.58 1.73 0.03; Mo(s) 0.62 -2.20 0.03"}, "run_times": ["a search for a fragment's poses with the learned potential PET-MAD (136 atoms): 1,801 s on 16 vCPUs (Intel Xeon).", "relaxations with a learned potential, and not DFT (136 atoms): 32 s on one shared H100.", "rev-vdW-DF2 relaxation of a slab, 5 runs (108 to 136 atoms): 53 to 911 s each on 16 vCPUs (AMD EPYC, Intel Xeon).", "rev-vdW-DF2 single point on a slab, with a search for lower electronic states, 3 runs (108 to 136 atoms): 39 to 999 s each on 16 vCPUs (AMD EPYC, Intel Xeon).", "r²SCAN+rVV10 single point on a slab, with a search for lower electronic states, 2 runs (108 to 136 atoms): 594 to 745 s each on 16 vCPUs (Intel Xeon).", "optB88-vdW single point on a slab, with a search for lower electronic states, 2 runs (108 to 136 atoms): 76 to 161 s each on 16 vCPUs (AMD EPYC, Intel Xeon).", "RPBE single point on a slab, with a search for lower electronic states, 2 runs (108 to 136 atoms): 90 to 95 s each on 16 vCPUs (Intel Xeon).", "rev-vdW-DF2 force constants of an adsorbate by finite differences in the DFT code, 5 runs (136 atoms): 698 to 1,640 s each on 16 vCPUs (AMD EPYC, Intel Xeon)."]}